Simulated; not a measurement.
{"formula": "Ba2ZrTiO6", "space_group": "Fm-3m", "property": "band gap", "method": {"name": "HSE06, without phonons or spin–orbit coupling, but for the values that name the coupling", "program": "dft", "known_error": "In our tests on 25 oxides of early transition metals to which it gave 2 to 4 eV, HSE06 missed the measured gap, mostly an edge of absorption, by 0.4 eV on average, and was usually too wide."}, "values": {"band_gap_eV": 3.87, "gap_type": "direct", "valence_top_at": "Γ", "conduction_bottom_at": "Γ", "least_direct_gap_eV": 3.87, "band_gap_with_spin_orbit_eV": 3.85}, "measured": ["Measured on Ba2ZrTiO6 (alloy, Pm-3m): band gap 3.3 eV (diffuse reflectance)."], "structure": {"cell": {"a": 8.191}, "sites": [["Ba", "8c", 0.25, 0.25, 0.25], ["Zr", "4a", 0, 0, 0], ["Ti", "4b", 0.5, 0.5, 0.5], ["O", "24e", 0.2573, 0, 0]], "relaxed_in": "r²SCAN", "starting_structure": "a calculated one from the Open Quantum Materials Database"}, "ground_state": {"method": "r²SCAN", "program": "dft", "energy_above_hull_meV_per_atom": 1, "band_gap_eV": 2.81, "magnetic_order": "none"}, "notes_on_the_results": {"notes": ["The gap with spin–orbit coupling is HSE06's, less the 0.02 eV that the coupling takes from the gap in r²SCAN on this structure."]}, "run_times": {"this_property": ["HSE06 single point (10 atoms, 4×4×4 k-mesh): 9 s on 16 vCPUs (AMD EPYC).", "r²SCAN+SOC single point with band energies (10 atoms, 4×4×4 k-mesh, with a search for the band edges over many further k-points): 6 s on 16 vCPUs (AMD EPYC).", "Together these used 4.0 vCPU-minutes.", "Of these, the runs added for a study of the band edges with spin–orbit coupling (methods run: r²SCAN+SOC) used 96 vCPU-seconds.", "A calculation may also rest on runs that weren't added for it."]}}